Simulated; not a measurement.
{"formula": "MnFe3Si4", "space_group": "R3", "property": "surface energy and work function", "of": {"face": "(1 0 -1 1)", "terminations": ["MnSi, with FeSi at 0.92 Å beneath it as cut", "Fe, with Si at 0.12 Å beneath it as cut"]}, "method": {"name": "r²SCAN on a slab", "program": "dft", "known_error": "In our r²SCAN tests on four faces of Fe and Ni, work functions were 0.25 to 1.0 eV too low, and Fe's mean surface energy matched measurement; other magnets' are untested."}, "notes": ["The slab was started in the crystal's magnetic order, and no other was tried at the face.", "The surface stress is rough: in our test on one face of a metal, it went from 0.8 to 1.9 N/m with the mesh and the thickness.", "The moments are sizes, for each element's outermost atoms, however deep those lie. Each is within a sphere whose radius is about 0.4 of its atom's shortest bond, so a change in that bond at the face changes the value by that alone.", "The cut breaks 20.1 Fe–Si (2.25 to 2.49 Å), 15.1 Mn–Fe (2.71 to 2.72 Å), 10.0 Mn–Si (2.35 to 2.36 Å) and 5.0 Fe–Fe (2.74 Å) bonds per nm², for the two new faces together.", "The slab's two sides differ, so its energy and stress are their means, and any pair of numbers is in the order of the terminations.", "The slab is bare and stoichiometric. A learned potential (PET-OMat) chose its cut and starting positions, from which r²SCAN relaxed it, with its middle held. A reconstruction may have been missed, and no other thickness was tried.", "The remaining notes are on the crystal's structure and ground state.", "r²SCAN puts the magnetic metals Cr, Fe and Co too low in energy beside many of their compounds, so one that has been made can seem unstable, most of all where that element is among its competing phases.", "r²SCAN can give a metal moments that are too large, or that the real one lacks, and can choose the wrong order."], "values": {"mean_surface_energy_J_per_m2": 1.95, "work_function_eV": [4.25, 4.4], "mean_tensile_surface_stress_averaged_over_directions_N_per_m": 1.5, "outer_atoms_move_out_from_slab_middle_A": [{"Mn": 0.04, "Si": 0.01}, {"Fe": -0.08}], "moment_within_spheres_of_topmost_atoms_μB": [{"Mn": 3.33, "Fe": 1.54}, {"Mn": 2.39, "Fe": 2.5}], "their_moment_within_spheres_in_the_crystal_μB": [{"Mn": 2.23, "Fe": 1.18}, {"Mn": 2.23, "Fe": 1.18}]}, "structure": {"cell": {"a": 6.284, "c": 7.803}, "sites": [["Mn", "3a", 0, 0, 0], ["Fe", "9b", 0.0187, 0.7545, 0.4806], ["Si", "3a", 0, 0, 0.6993], ["Si", "9b", 0.1018, 0.4007, 0.9157]], "relaxed_in": "r²SCAN", "starting_structure": "a calculated one from the Open Quantum Materials Database", "slab": {"atoms": 24, "thickness_A": 13.4, "surface_cell": {"a": 4.46, "b": 4.46, "gamma": 90.5}}}, "ground_state": {"method": "r²SCAN", "program": "dft", "energy_above_hull_meV_per_atom": 24, "magnetic_order": "ferromagnetic"}, "notes_on_the_results": {"notes": ["Another cut of this face gives 1.99 J/m², as the mean of its two sides."]}, "run_times": {"this_property": ["The learned potential PET-OMat, first guess at the structure, which DFT may not use (8 atoms): 9 s on 4 vCPUs (AMD EPYC).", "The learned potential PET-OMat, screening and relaxations of candidate slabs, 3 runs (at most 96 atoms): from 81 s (1 face) to 3.0 min (13 faces) on 16 vCPUs, summing to 5.8 min.", "r²SCAN relaxation in a fixed cell, 5 runs (spin-polarised, cell with vacuum): from 2.2 min (24 atoms, 81 k-points, 6 steps) to 8.3 min (64 atoms, 25 k-points, 9 steps) on 16 vCPUs (AMD EPYC), summing to 23 min.", "r²SCAN relaxation in a fixed cell (32 atoms, 54 k-points, spin-polarised, cell with vacuum, 6 steps): 10 s on one H100 GPU.", "r²SCAN single point, 3 runs (spin-polarised): from 6 s (8 atoms, 2,457 k-points) to 12 s (32 atoms, 117 k-points, cell with vacuum) on one H100 GPU, summing to 27 s.", "r²SCAN single point, 8 runs (spin-polarised): from 85 s (8 atoms, 2,457 k-points) to 8.7 min (64 atoms, 56 k-points, cell with vacuum) on 16 vCPUs, summing to 33 min.", "Together these used 17 vCPU-hours and 37 s of an H100.", "These runs were for 6 cuts of its faces together."]}}